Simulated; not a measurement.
{"formula": "Co2AsTe", "space_group": "P-6m2", "property": "electric field gradients and quadrupole couplings", "method": {"name": "r²SCAN", "program": "dft", "known_error": "In our tests on 74 crystals, none a known magnet or with a U, 83 quadrupole couplings lay typically 10% from the measured ones, but small ones can be far off, and in four salts with nearly degenerate d orbitals Fe's Mössbauer splittings were mostly 1.6 to 3 times too large."}, "notes": ["The gradients are for atoms at rest. Vzz is the tensor's principal value of largest size. A coupling is the size of eQVzz/h, for the isotope's tabulated quadrupole moment Q (Stone, IAEA, INDC(NDS)-0833, 2021).", "Spin–orbit coupling is left out, which can move the gradients at and beside Te. In our tests it moved some heavy elements' by next to nothing, and Bi's in Bi₂Se₃ by over half.", "The gradients are those of the magnetic state, whose order, uneven filling of the orbitals or slight distortion can give a site a gradient or an asymmetry that the structure's symmetry forbids. Where it makes a site's atoms differ, the largest is given. An NQR line leaves out the hyperfine field of that order, which would split it.", "The remaining notes are on the crystal's structure and ground state.", "r²SCAN can give a metal moments that are too large, or that the real one lacks, and can choose the wrong order.", "r²SCAN puts the magnetic metals Cr, Fe and Co too low in energy beside many of their compounds, so this crystal's energy above the hull may be too high."], "caution": "Some of these results are doubtful; see the notes after them.", "values": {"sites": {"Co": {"Vzz_1e21_V_per_m2": 1.49, "asymmetry": 0.0, "isotope": "59Co", "quadrupole_coupling_size_MHz": 15.2, "highest_NQR_line_MHz": 3.25}, "As": {"Vzz_1e21_V_per_m2": 9.34, "asymmetry": 0.0, "Vzz_axis": "along c", "isotope": "75As", "quadrupole_coupling_size_MHz": 70.3, "highest_NQR_line_MHz": 35.1}, "Te": {"Vzz_1e21_V_per_m2": 2.15, "asymmetry": 0.0}}}, "structure": {"cell": {"a": 3.876, "c": 5.086}, "sites": [["Co", "2g", 0, 0, 0.2318], ["As", "1c", "1/3", "2/3", 0], ["Te", "1f", "2/3", "1/3", 0.5]], "relaxed_in": "r²SCAN", "starting_structure": "a calculated one from the Alexandria database"}, "ground_state": {"method": "r²SCAN", "program": "dft", "energy_above_hull_meV_per_atom": 127, "magnetic_order": "ferromagnetic"}, "notes_on_the_results": {"notes": ["By Löwdin's projections, As's p orbital along the axis of Vzz holds 1.16 electrons, and the two across it 1.27 each on average. These counts move charge from anions to cations, so they compare only between sites with like neighbours, and to about 0.03 electron. In our tests an imbalance of under 0.2 electron followed the gradient poorly.", "At Co and Te, a coarser mesh of k-points may change the gradient by up to a quarter, or by 0.04 × 10²¹ V/m² where it is small."]}, "run_times": {"this_property": ["r²SCAN single point with electric field gradients, 2 runs (4 atoms, spin-polarised): 62 s (7,056 k-points) and 2.0 min (18,502 k-points) on 16 vCPUs (Intel Xeon).", "r²SCAN single point (4 atoms, 3,900 k-points, spin-polarised): 2.3 min on 4 vCPUs (Intel Xeon).", "Together these used 58 vCPU-minutes."]}}